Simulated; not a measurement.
{"formula": "Pb5V3O12Cl", "space_group": "P6_3/m", "property": "electric field gradients and quadrupole couplings", "method": {"name": "r²SCAN", "program": "dft", "known_error": "In our tests on 74 crystals, 83 quadrupole couplings of various elements lay typically 10% from the measured ones, and within 25% four times in five, though small ones can be far off."}, "notes": ["The gradients are for atoms at rest. Vzz is the tensor's principal value of largest size. A coupling is the size of eQVzz/h, for the isotope's tabulated quadrupole moment Q (Stone, IAEA, INDC(NDS)-0833, 2021). A site's number counts its element's sites in the structure's order.", "Spin–orbit coupling is left out, which can move the gradients at and beside Pb. In our tests it moved some heavy elements' by next to nothing, and Bi's in Bi₂Se₃ by over half.", "We haven't compared a gradient at Pb1 and Pb2 with measurement, so the known error doesn't cover it.", "The remaining notes are on the crystal's structure and ground state.", "In our tests on thirteen oxides of pentavalent V, the gap in r²SCAN was from 13% narrower than the measured one to 30% wider, and more often wider.", "With spin–orbit coupling a gap in r²SCAN is usually too narrow, so it needn't be nearer the real one than the gap without."], "caution": "Some of these results are doubtful; see the notes after them.", "values": {"sites": {"Pb1": {"Vzz_1e21_V_per_m2": -13.3, "asymmetry": 0.0}, "Pb2": {"Vzz_1e21_V_per_m2": 16.9, "asymmetry": 0.97}, "V": {"Vzz_1e21_V_per_m2": -2.47, "asymmetry": 0.02, "isotope": "51V", "quadrupole_coupling_size_MHz": 3.1, "highest_NQR_line_MHz": 0.665}, "O1": {"Vzz_1e21_V_per_m2": 1.84, "asymmetry": 0.93, "isotope": "17O", "quadrupole_coupling_size_MHz": 1.14, "highest_NQR_line_MHz": 0.304}, "O2": {"Vzz_1e21_V_per_m2": 2.18, "asymmetry": 0.68, "isotope": "17O", "quadrupole_coupling_size_MHz": 1.35, "highest_NQR_line_MHz": 0.376}, "O3": {"Vzz_1e21_V_per_m2": -1.06, "asymmetry": 0.84, "isotope": "17O", "quadrupole_coupling_size_MHz": 0.659, "highest_NQR_line_MHz": 0.179}, "Cl": {"Vzz_1e21_V_per_m2": 0.106, "asymmetry": 0.0, "Vzz_axis": "along c", "isotope": "35Cl", "quadrupole_coupling_size_MHz": 0.209, "highest_NQR_line_MHz": 0.104}}}, "structure": {"cell": {"a": 10.443, "c": 7.264}, "sites": [["Pb", "4f", "1/3", "2/3", 0.0091], ["Pb", "6h", 0.2613, 0.0256, 0.25], ["V", "6h", 0.4132, 0.3858, 0.25], ["O", "6h", 0.1602, 0.656, 0.25], ["O", "6h", 0.5176, 0.1224, 0.25], ["O", "12i", 0.0877, 0.3591, 0.5634], ["Cl", "2b", 0, 0, 0]], "relaxed_in": "r²SCAN", "starting_structure": "a measured one from the Crystallography Open Database"}, "ground_state": {"method": "r²SCAN", "program": "dft", "energy_above_hull_meV_per_atom": 0, "magnetic_order": "none"}, "notes_on_the_results": {"notes": ["By Löwdin's projections, Cl's p orbital along the axis of Vzz holds 1.84 electrons, and the two across it 1.84 each on average. These counts move charge from anions to cations, so they compare only between sites with like neighbours, and to about 0.03 electron. In our tests an imbalance of under 0.2 electron followed the gradient poorly.", "Where the asymmetry is near 1, Vzz's sign and axis say little.", "The remaining notes are on the crystal's structure and ground state.", "The ground state's band edges weren't searched for again with spin–orbit coupling, so its gap with that may be too wide."]}, "run_times": {"this_property": ["r²SCAN single point with electric field gradients (42 atoms, 80 k-points): 17 s on 16 vCPUs (AMD EPYC).", "r²SCAN single point (42 atoms, 80 k-points): 25 s on 16 vCPUs (AMD EPYC).", "Together these used 11 vCPU-minutes."]}}